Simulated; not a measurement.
{"formula": "La5Al", "space_group": "Cmmm", "property": "optical response and colour of a metal", "method": {"name": "r²SCAN", "program": "dft", "known_error": "In our tests on 21 metals, its reflectance near 633 nm missed the measured one by 4 percentage points in the median, but by 19 to 28 in copper, TiN and AuAl₂, and in an earlier test by 38 in VN."}, "notes": ["The spectrum is that of independent particles, without local fields or spin–orbit coupling. The free electrons' damping isn't calculated, but taken as 0.1 eV. The transitions between bands are smeared by 0.1 eV, and their lifetimes, which would smooth peaks and dips, are left out.", "A reflectance is a flat surface's at normal incidence, and the colour is that of its mirror reflection in daylight. They and ε are means over polarisations. The film is free-standing and has that mean ε, and the sunlight is AM1.5G. The sphere is far smaller than the wavelength, and a value for a range is a mean over photon energy.", "r²SCAN misplaces the f levels of La, so the transitions from or to them are unreliable.", "The lowest plasmon is taken as the first energy at which ε₁ rises through zero with an ε₂ under 2, or under 5 if that zero is sharp. The strongest peak of energy loss can lie far higher. Over 8 eV ε₁ often grazes zero, so the plasmon can be many eV wide, and another zero could have counted. Its energy hasn't been tested against measurement."], "caution": "The crystal's structure or ground state is in some doubt; see the notes after the results.", "values": {"unscreened_plasma_energy_of_free_electrons_eV": 3.46, "least_unscreened_plasma_energy_over_polarisations_eV": 3.26, "polarisation_of_plasmon_and_onset": "along a", "lowest_plasmon_eV": 10.0, "interband_onset_eV": null, "reflectance_percent": {"450 nm": 70, "550 nm": 73, "633 nm": 71, "650 nm": 72}, "permittivity_at_633_nm": {"ε1": -16, "ε2": 23}, "interband_ε2": {"0.5 eV": 115, "0.75 eV": 70, "1 eV": 57, "1.25 eV": 54, "1.5 eV": 38, "2 eV": 22, "3 eV": 8.0, "5 eV": 4.9}, "plasmonic_quality_−ε1/ε2_at_633_nm": 0.73, "colour_CIELAB": {"L*": 88, "a*": -1, "b*": 2, "C*": 2}, "sunlight_absorbed_by_an_opaque_piece_percent": 28, "daylight_through_a_10_nm_film_percent": 20, "width_of_hyperbolic_range_eV": 0.0, "absorption_of_a_small_sphere_in_water_um2_per_um3": {"400 to 700 nm": 15, "700 to 1350 nm": 3.0}, "mean_interband_ε2_from_800_to_2500_nm": 62}, "structure": {"cell": {"a": 4.982, "b": 15.964, "c": 4.97}, "sites": [["La", "2a", 0, 0, 0], ["La", "4i", 0, 0.3481, 0], ["La", "4j", 0, 0.1654, 0.5], ["Al", "2c", 0.5, 0, 0.5]], "relaxed_in": "r²SCAN", "starting_structure": "a calculated one from the Alexandria database"}, "ground_state": {"method": "r²SCAN", "program": "dft", "energy_above_hull_meV_per_atom": 62, "magnetic_order": "none"}, "notes_on_the_results": {"notes": ["The free electrons' plasma energy is 3.46 eV (3.7 along a, 3.3 along b and 3.4 along c). The plasmon is given for light polarised along a, where the crystal conducts best. With the transitions between bands, the lowest plasmon lies at 10.00 eV, where that polarisation's ε₁ rises through zero and ε₂, with the free electrons' part, is 0.42.", "For light polarised along a, the ε₂ of the transitions between bands is already over 1 at 0.3 eV, the lowest energy that is looked at, so no onset is given. A clear window, in which it stays under 1 just above the plasmon, is looked for only where the plasmon lies under 5 eV.", "At 633 nm, depending on the polarisation, it reflects 73% along a, 73% along b and 69% along c, a contrast of 3 points by the unrounded values.", "The absorption of a small sphere of it in water has no strong, clear peak between 0.5 and 5 eV, but rises to 114 μm² per μm³ by 5 eV. The sphere's plasmon needs ε₁ near −3.5 and a small ε₂.", "The remaining notes are on the crystal's structure and ground state.", "Another structure of this formula, one from Alexandria in space group Cm, lies 10 meV per atom below the crystal."]}, "run_times": {"this_property": ["r²SCAN single point with independent-particle optics (6 atoms, 288 k-points, 145 bands, k·p interpolation between the k-points): 92 s on 4 vCPUs (AMD EPYC)."]}}